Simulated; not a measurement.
{"formula": "MgZn4S5", "space_group": "P3m1", "property": "effective masses", "method": {"name": "r²SCAN without spin–orbit coupling or phonons, as the bare bands' conductivity masses, averaged over each edge's carriers at 300 K", "program": "The DFT code and BoltzTraP2 26.3.1", "known_error": "In our tests against HSE06 with spin–orbit coupling, r²SCAN's mean masses were 8% off for the electrons of 12 semiconductors and 13% off for the holes of nine, which were mostly too light."}, "notes": ["A carrier's mass is the harmonic mean over directions.", "The distance to the next band is the least at one k-point, among the states within 0.1 eV of the edge.", "Spin–orbit coupling splits a degenerate valence top, and can make the holes' density-of-states mass lighter.", "Values are capped at 50 mₑ. A heavier mass is only rough, and the interpolation's noise can make it far too light.", "The remaining notes are on the crystal's structure and ground state.", "The gap in r²SCAN is typically 20 to 30% too narrow, by our tests."], "structure": {"cell": {"a": 3.844, "c": 31.549}, "sites": [["Mg", "1a", 0, 0, 0], ["Mg", "1a", 0, 0, 0.2048], ["Zn", "1a", 0, 0, 0.4055], ["Zn", "1a", 0, 0, 0.6023], ["Zn", "1a", 0, 0, 0.7991], ["Zn", "1b", "1/3", "2/3", 0.1022], ["Zn", "1b", "1/3", "2/3", 0.3071], ["Zn", "1b", "1/3", "2/3", 0.5039], ["Zn", "1b", "1/3", "2/3", 0.7007], ["Zn", "1b", "1/3", "2/3", 0.8974], ["S", "1a", 0, 0, 0.1269], ["S", "1a", 0, 0, 0.3313], ["S", "1a", 0, 0, 0.5281], ["S", "1a", 0, 0, 0.725], ["S", "1a", 0, 0, 0.9221], ["S", "1b", "1/3", "2/3", 0.0283], ["S", "1b", "1/3", "2/3", 0.2331], ["S", "1b", "1/3", "2/3", 0.4297], ["S", "1b", "1/3", "2/3", 0.6266], ["S", "1b", "1/3", "2/3", 0.8233]], "relaxed_in": "r²SCAN", "starting_structure": "a calculated one from the Alexandria database"}, "values": {"electron_mass_mₑ": 0.22, "electron_masses_by_direction_mₑ": {"in the ab plane": 0.22, "along c": 0.23}, "electron_density_of_states_mass_mₑ": 0.21, "effective_density_of_conduction_states_at_300_K_per_cm3": 2.5e+18, "conduction_bottom_at": "Γ", "distance_to_the_next_conduction_band_eV": 0.17, "hole_mass_mₑ": 1.4, "hole_masses_by_direction_mₑ": {"in the ab plane": 0.94, "along c": "over 50"}, "hole_density_of_states_mass_mₑ": 1.8, "effective_density_of_valence_states_at_300_K_per_cm3": 6.2e+19, "valence_top_at": "Γ", "distance_to_the_next_valence_band_eV": 0.0}, "ground_state": {"method": "r²SCAN", "program": "dft", "energy_above_hull_meV_per_atom": 18, "magnetic_order": "none"}, "notes_on_the_results": {"notes": ["Holes, whose edge lies at Γ: 0.94 mₑ in the ab plane and over 270 along c, with a harmonic mean of 1.40. Their density-of-states mass, with all bands and valleys, is 1.83 mₑ. Two bands meet at the edge."]}, "run_times": {"this_property": ["r²SCAN single point with band energies (20 atoms, 36 k-points, bands at 19 k-points): 25 s on 4 vCPUs (AMD EPYC).", "r²SCAN single point with band energies, 5 runs (20 atoms, 36 k-points): from 14 s (bands at 37 k-points) to 47 s (bands at 320 k-points) on 16 vCPUs (AMD EPYC), summing to 2.5 min.", "BoltzTraP2, band interpolation and Boltzmann transport (20 atoms, 13 bands, 148 irreducible k-points): 10 s on 4 vCPUs (AMD EPYC).", "Together these used 42 vCPU-minutes."]}}